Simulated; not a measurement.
{"formula": "K2OsO4", "space_group": "C2/m", "property": "relaxed structure and formation energy", "method": {"name": "r²SCAN", "program": "dft", "known_error": "On oxides and halides in our tests, it missed measured formation enthalpies by 0.07 eV per atom and volumes by 1% on average. Its competing phases and elements may have used any of our builds. Put on one zero, their energies agreed within 0.13 meV per atom in nine of ten, but about one magnetic run in fifty ended in another state."}, "notes": ["DFT took every step of the relaxation. No distortion of lower symmetry was looked for, except any that an order of spins or orbitals brings, so the crystal may be unstable against one.", "The values with spin–orbit coupling rest on a further run, with no atom moved and the spins started along c. All the others leave it out.", "The hull is built from a list of measured and predicted phases of these elements, in the same method. Most of those were relaxed by a learned potential and then loosely by DFT, which in a few left the potential's cell as it was.", "In our tests the cohesive energies of 22 transition metals missed by 0.4 eV per atom on average, and a compound carries its elements' errors in proportion.", "A label such as K1 counts that element's sites, in the structure's order.", "The formation energy is relative to bcc K, hcp Os and O₂ molecules.", "Its gap is called direct or indirect in the zone of the magnetic cell, which is twice as large as the crystal's primitive cell and folds its bands.", "With spin–orbit coupling a gap in r²SCAN is usually too narrow, so it needn't be nearer the real one than the gap without.", "The magnetic orders were compared without spin–orbit coupling, which is strong on Os, and can change which is lowest.", "r²SCAN can choose the wrong magnetic order, or give one to a crystal that really has none."], "caution": "Some of these results are doubtful; see the notes after them.", "values": {"formation_energy_eV_per_atom": -1.51, "energy_above_hull_meV_per_atom": 64, "cohesive_energy_eV_per_atom": 4.54, "band_gap_eV": 1.24, "gap_is_direct": true, "least_direct_gap_eV": 1.24, "density_g_per_cm3": 4.35, "volume_Å3_per_atom": 18.12, "magnetic_order": "antiferromagnetic", "kind_of_order_is_decided_in_this_method": false, "net_moment_μB_per_formula_unit": 0.0, "formation_energy_with_spin_orbit_eV_per_atom": -1.511, "band_gap_with_spin_orbit_eV": 1.09, "dimensions_of_bonding": 3, "is_polar": false, "nearest_neighbours_Å": {"Os–O": 1.79, "K–O": 2.68}, "neighbours": {"K1": "8 O at 2.69 to 3.17 Å", "K2": "8 O at 2.68 to 3.18 Å", "Os": "4 O (3 at 1.79 and 1 at 1.80 Å) [OsO₄ tetrahedron, angles 106 to 115°]", "O1": "1 Os at 1.80 Å and 4 K (1 at 2.69, 1 at 2.83 and 2 at 3.18 Å)", "O2": "1 Os at 1.79 Å and 4 K (1 at 2.68, 1 at 2.76 and 2 at 3.17 Å)", "O3": "1 Os at 1.79 Å and 4 K at 2.74 to 2.90 Å"}, "shortest_distances_of_other_pairs_Å": {"K–K": 3.44, "K–Os": 3.47}, "lowest_mixture_of_other_formulas": [{"formula": "K3OsO5", "space_group": "P3_121", "share_of_atoms": 0.643, "formation_energy_eV_per_atom": -1.593, "structure_is_by_analogy": true}, {"formula": "KOsO3", "space_group": "Pn-3", "share_of_atoms": 0.357, "formation_energy_eV_per_atom": -1.479, "structure_is_from": "Alexandria"}], "energy_above_that_mixture_meV_per_atom": 42, "lower_form_from_a_second_start": {"space_group": "C2/m", "cell": {"a": 12.838, "b": 6.202, "c": 7.274, "beta": 119.4}, "sites": [["K", "4i", 0.0141, 0, 0.242], ["K", "4i", 0.342, 0, 0.2528], ["Os", "4i", 0.3243, 0, 0.7669], ["O", "4i", 0.1672, 0, 0.6714], ["O", "4i", 0.4305, 0, 0.6766], ["O", "8j", 0.1484, 0.2355, 0.1284]]}}, "structure": {"cell": {"a": 12.447, "b": 6.027, "c": 7.526, "beta": 116.05}, "sites": [["K", "4i", 0.012, 0, 0.2365], ["K", "4i", 0.3439, 0, 0.2478], ["Os", "4i", 0.3246, 0, 0.7731], ["O", "4i", 0.1653, 0, 0.6239], ["O", "4i", 0.413, 0, 0.639], ["O", "8j", 0.1423, 0.2567, 0.0744]], "relaxed_in": "r²SCAN", "before_relaxation": {"source": "a calculated one, made by putting other elements into a structure from the Materials Project or the Crystallography Open Database and relaxing it with the learned potential PET-OMat", "space_group": "C2/m", "cell": {"a": 12.695, "b": 6.199, "c": 7.672, "beta": 116.08}, "sites": [["K", "4i", 0.0128, 0, 0.2377], ["K", "4i", 0.344, 0, 0.2464], ["Os", "4i", 0.3235, 0, 0.77], ["O", "4i", 0.1647, 0, 0.6309], ["O", "4i", 0.4124, 0, 0.6391], ["O", "8j", 0.1443, 0.2563, 0.0841]]}}, "notes_on_the_results": {"notes": ["A second start reached a lower form with another magnetic state, so the kind of order isn't decided.", "Started from a learned potential's guess instead, DFT relaxes the crystal into another form, with space group C2/m and 18.02 Å³ per atom, which is 10 meV per atom lower. That form has no moments.", "Neighbours in that form: K1 has 8 O at 2.68 to 3.17 Å. K2 has 8 O (4 at 2.63 to 2.71 and 4 at 3.16 to 3.28 Å) [1 more O at 3.69 Å]. Os has 4 O (2 at 1.77 and 2 at 1.78 Å) [OsO₄, with angles of 97, 98, 136 and 141°]. O1 has 1 Os at 1.78 Å and 4 K (1 at 2.69, 1 at 2.76 and 2 at 3.16 Å). O2 has 1 Os at 1.78 Å and 4 K (2 at 2.71 and 2 at 3.17 Å). O3 has 1 Os at 1.77 Å and 4 K (3 at 2.63 to 2.87 and 1 at 3.28 Å). The shortest K–K distance is 3.36 Å and K–Os 3.43 Å.", "The other values and the later notes are of the crystal, and not of that form.", "The crystal lies 64 meV per atom above another structure of this formula, one from our own calculations in space group Amm2. That structure has a formation energy of −1.574 eV per atom and 16.0 Å³ per atom, and is listed with 14 atoms in its primitive cell. On its own mesh of k-points, that structure's gap is 1.3 eV in r²SCAN (a full calculation may find another magnetic order, and a gap that differs by about 1 eV).", "Without a U, the gap in r²SCAN of a compound with moments on an open d shell can be several times too narrow."]}, "run_times": {"relaxation_and_ground_state": ["The learned potential PET-MAD, first guess at the structure, which DFT may not use (14 atoms): 18 s on 4 vCPUs (AMD EPYC).", "r²SCAN single point, 11 runs (14 atoms): from 12 s (180 k-points) to 82 s (6×6×6 k-mesh, spin-polarised) on 4 vCPUs, summing to 5.5 min.", "r²SCAN single point, 12 runs (28 atoms, spin-polarised): from 6 s (30 k-points, light settings) to 41 s (108 k-points) on 16 vCPUs, summing to 2.8 min.", "r²SCAN relaxation, 3 runs (14 atoms): from 16 s (36 k-points, spin-polarised, 5 steps) to 46 s (72 k-points, spin-polarised, 4 steps) on 4 vCPUs, summing to 91 s.", "r²SCAN single point with band energies, 2 runs (28 atoms, 108 k-points, spin-polarised): 4 s (bands at 53 k-points) and 4 s (bands at 91 k-points) on one H100 GPU.", "r²SCAN single point with band energies (28 atoms, 18 k-points, bands at 13 k-points, spin-polarised): 37 s on 4 vCPUs (Intel Xeon 6975P-C).", "r²SCAN+SOC single point with band energies (28 atoms, 18 k-points, bands at 13 k-points): 2.8 min on 4 vCPUs (Intel Xeon 6975P-C).", "r²SCAN+SOC single point with band energies (28 atoms, 18 k-points, with a search for the band edges over many further k-points): 30 s on 16 vCPUs (AMD EPYC).", "Together these used 96 vCPU-minutes and 9 s of an H100."]}}